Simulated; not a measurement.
{"formula": "Pu2Br3F2", "space_group": "C2/m", "property": "band gap", "method": {"name": "HSE06, without phonons or spin–orbit coupling", "program": "dft", "known_error": "We have no test on such magnets, and in our tests on four magnetic dioxides of actinides HSE06 missed the measured gap by 0.3 eV on average."}, "notes": ["Spin–orbit coupling, which is left out, splits the 5f bands of plutonium, and may change this gap markedly.", "HSE06 with spin–orbit coupling isn't set up here for magnets.", "Coordinates of k are in the reciprocal axes of the conventional cell.", "The remaining notes are on the crystal's structure and ground state.", "A partly filled 5f shell has several states in r²SCAN, and a calculation can end in one that is up to 0.1 eV per atom above the lowest, with another gap and another ranking of the magnetic orders.", "r²SCAN puts the filled 5f levels of plutonium too high and the empty ones too low, so the real gap may be much wider than r²SCAN's, as it was by 1.5 to 2 eV in our tests of three dioxides.", "The ground state's two gaps alone don't show whether spin–orbit coupling has inverted the bands.", "r²SCAN+rVV10 can choose the wrong magnetic order, or give one to a crystal that really has none."], "caution": "The crystal's structure or ground state is in some doubt; see the notes after the results.", "values": {"band_gap_eV": 0.36, "gap_type": "direct", "valence_top_at": "zone-boundary point k = (1, 0, 0)", "conduction_bottom_at": "zone-boundary point k = (1, 0, 0)", "least_direct_gap_eV": 0.36, "band_gap_with_spin_orbit_eV": null}, "structure": {"cell": {"a": 13.436, "b": 4.061, "c": 6.584, "beta": 98.17}, "sites": [["Pu", "4i", 0.3286, 0, 0.7989], ["Br", "2a", 0, 0, 0], ["Br", "4i", 0.1326, 0, 0.5261], ["F", "4i", 0.2479, 0, 0.1133]], "relaxed_in": "r²SCAN+rVV10", "starting_structure": "a calculated one from the Alexandria database"}, "ground_state": {"method": "r²SCAN+rVV10", "program": "dft", "energy_above_hull_meV_per_atom": 32, "band_gap_eV": 0.14, "band_gap_with_spin_orbit_eV": 0.09, "magnetic_order": "ferromagnetic", "kind_of_order_is_decided_in_this_method": false}, "notes_on_the_results": {"notes": ["Both edges belong to the majority spin.", "The valence bands are as high at the zone-boundary point k = (0.5, 0.5, −0.5), to within 0.01 eV.", "The conduction bands are as low at the zone-boundary point k = (0, 0, 0.5), to within 0.01 eV.", "The remaining notes are on the crystal's structure and ground state.", "The ground state's moments on plutonium are the spins alone, without the orbital moments that spin–orbit coupling brings. The real moments on plutonium, and their order, may be quite different, or they may vanish.", "The magnetic order is undecided, since an order that lay near or below parallel spins in rougher runs has no final run on this structure.", "A distortion to a lower symmetry strains the crystal by up to 0.8% and shifts atoms by up to 0.06 Å, which is averaged out in the structure that is given."]}, "run_times": {"this_property": ["HSE06 single point with band energies, 3 runs (7 atoms, 45 k-points, spin-polarised): from 7.0 min to 8.4 min (both of those: bands at 9 k-points) on 16 vCPUs (Intel Xeon), summing to 24 min.", "PBEsol+U single point, 2 runs (7 atoms, 16 k-points, spin-polarised): 16 s to 2.1 min each on 4 vCPUs (Intel Xeon).", "PBEsol+U search for the lowest filling of the orbitals (7 atoms, 16 k-points, spin-polarised, light settings): 1.8 min on 4 vCPUs (Intel Xeon).", "Together these used 6.6 vCPU-hours."]}}